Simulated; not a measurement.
{"formula": "Hf3BN2", "space_group": "Immm", "property": "surface energy and work function", "of": {"face": "(0 0 1)", "termination": "HfN, with HfB at 1.64 Å beneath it as cut"}, "method": {"name": "r²SCAN on a slab", "program": "dft", "known_error": "In our r²SCAN tests, work functions were 0.2 eV too low on average and up to 0.7 (37 faces of 16 crystals), and five elements' mean surface energies within 21% of measurement; compounds' are untested."}, "notes": ["The surface stress is rough: in our test on one face of a metal, it went from 0.8 to 1.9 N/m with the mesh and the thickness.", "The cut breaks 39.8 Hf–Hf (3.25 to 3.26 Å) and 26.5 Hf–N (2.31 Å) bonds per nm², for the two new faces together.", "The slab is bare and stoichiometric. A learned potential (PET-OMat) chose its cut and starting positions, from which r²SCAN relaxed it. A reconstruction may have been missed, and no other thickness was tried.", "The values leave out spin–orbit coupling."], "values": {"surface_energy_J_per_m2": 2.72, "work_function_eV": 2.62, "tensile_surface_stress_averaged_over_directions_N_per_m": 1.1, "outer_atoms_move_out_from_slab_middle_A": {"N": -0.14, "Hf": -0.09}}, "structure": {"cell": {"a": 3.274, "b": 4.604, "c": 9.823}, "sites": [["Hf", "2a", 0, 0, 0], ["Hf", "4i", 0, 0, 0.3318], ["B", "2d", 0.5, 0, 0.5], ["N", "4j", 0.5, 0, 0.1652]], "relaxed_in": "r²SCAN", "starting_structure": "a calculated one from the Alexandria database", "slab": {"atoms": 18, "thickness_A": 14.7, "surface_cell": {"a": 3.27, "b": 4.6, "gamma": 90.0}}}, "ground_state": {"method": "r²SCAN", "program": "dft", "energy_above_hull_meV_per_atom": 10, "magnetic_order": "none"}, "run_times": {"this_property": ["The learned potential PET-OMat, first guess at the structure, which DFT may not use (6 atoms): 8 s on 4 vCPUs (AMD EPYC).", "The learned potential PET-OMat, screening and relaxations of candidate slabs, 3 runs (at most 112 atoms): from 31 s (1 face) to 2.0 min (14 faces) on 16 vCPUs, summing to 3.1 min.", "r²SCAN relaxation in a fixed cell (30 atoms, 44 k-points, cell with vacuum, 6 steps): 35 s on 16 vCPUs (AMD EPYC).", "r²SCAN single point, 2 runs: 1.7 min (6 atoms, 2,958 k-points) and 2.3 min (30 atoms, 102 k-points, cell with vacuum) on 4 vCPUs (Intel Xeon).", "r²SCAN relaxation in a fixed cell, 3 runs (cell with vacuum): from 16 s (18 atoms, 88 k-points, 4 steps) to 2.2 min (48 atoms, 42 k-points, 5 steps) on 16 vCPUs (AMD EPYC), summing to 3.8 min.", "r²SCAN single point, 6 runs: from 19 s (6 atoms, 2,720 k-points) to 2.9 min (48 atoms, 90 k-points, cell with vacuum) on 16 vCPUs (AMD EPYC), summing to 6.7 min.", "Together these used 4.1 vCPU-hours.", "These runs were for 4 cuts of its faces together."]}}